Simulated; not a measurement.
{"formula": "Ba4RhSbO8", "space_group": "Cmmm", "property": "point defect", "of": {"defect": "K on Ba's site", "site": ["Ba", "4j", 0, 0.144, 0.5]}, "method": {"name": "HSE06 supercell at one k-point, with the atoms held where r²SCAN left them after a search in PBEsol, and corrected for its size", "program": "VASP 6.6.1, with our DFT code for the band gap and the permittivities, and pydefect 0.10.1 for the correction"}, "notes": ["Charges from +1 to −1 were calculated, in a supercell of 84 atoms whose images lie 11.5 Å apart. There, at one mean-value k-point, away from Γ, VASP relaxed nine defect structures with PBEsol, and then, with r²SCAN, the best at each charge that the defect held. A relaxation stops, often at its first step in the second functional, once it is predicted to gain under 4 meV more in the first or 8 meV in the second, and that gain is counted. One that runs out of steps may have up to 50 meV left. The size correction (after Kumagai and Oba) uses a static permittivity of 12.8 to 15.8 by axis. Of two sites it is on the one that is lowest at a charge of −1, by 0.20 eV in PBEsol. Its other charges were started only there, and on another site its levels may differ."], "caution": "Some of these results are doubtful; see the notes after them.", "structure": {"cell": {"a": 5.76, "b": 13.321, "c": 5.76}, "sites": [["Ba", "4i", 0, 0.3535, 0], ["Ba", "4j", 0, 0.144, 0.5], ["Rh", "2a", 0, 0, 0], ["Sb", "2c", 0.5, 0, 0.5], ["O", "4i", 0, 0.158, 0], ["O", "4j", 0, 0.3509, 0.5], ["O", "8o", 0.2535, 0, 0.2576]], "relaxed_in": "r²SCAN", "starting_structure": "a guess, made by putting other elements into another crystal's structure, and relaxing or resizing it with learned potentials"}, "values": {"stable_charges": null, "transition_levels": null}, "ground_state": {"method": "r²SCAN", "program": "our DFT code", "energy_above_hull_meV_per_atom": 0, "magnetic_order": "none"}, "notes_on_the_results": {"notes": ["VASP then ran HSE06 on two of the defect's structures and on the perfect cell, with the atoms held. Those are the states that were stable in r²SCAN or might become so, and the hybrid hasn't tested any other charge. The valence-band top is the perfect cell's highest level, moved by r²SCAN's step from its k-point to the true top, and the gap of 1.8 eV is HSE06's by our DFT code. These values leave out spin–orbit coupling, which narrows the ground state's gap by 0.02 eV.", "Its levels in HSE06 aren't settled, since not every run finished soundly.", "Counting from the valence-band top, the study from r²SCAN's energies, in the same gap, has (0/−1) not settled.", "These further numbers aren't settled. HSE06 has only a state at a charge of −1, and so no level.", "The remaining notes are on the crystal's structure and ground state.", "In our tests on compounds of Rh, Ir, Pd, Pt or Au with oxygen or a halogen, so narrow a gap in r²SCAN was typically 45 to 65% narrower than HSE06's, which may itself be too wide."], "on_the_method": {"known_error": "Only two deep acceptors' levels were checked, which were 0.06 and 0.13 eV deeper than measured."}}, "run_times": {"this_property": ["Our DFT code, r²SCAN single point (14 atoms, 48 k-points): 5 s on 4 vCPUs (AMD EPYC).", "Our DFT code, HSE06 single point with band energies (14 atoms, 90 k-points, bands at 4 k-points): 2.3 min on 16 vCPUs (Intel Xeon).", "Our DFT code, r²SCAN single point with band energies (14 atoms, 90 k-points, bands at 4 k-points): 10 s on 4 vCPUs (AMD EPYC).", "Our DFT code, r²SCAN DFPT Γ-point phonons, permittivity and Born charges with their ground state (14 atoms, 200 k-points, further k-points of its own for the field's response): 98 s on 16 vCPUs (AMD EPYC).", "pydefect, finite-size charge corrections, 9 runs: 1 to 3 s each on 4 vCPUs, summing to 16 s.", "Its runs, timed or not, include those on the perfect crystal, and the semilocal search for the defect's structures."]}}